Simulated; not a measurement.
{"formula": "SrCa3Ge2", "space_group": "Pmc2_1", "property": "doping limits", "method": {"name": "r²SCAN supercells of the charged native defects, at one k-point, corrected for their size, and set against HSE06's band edges", "program": "VASP 6.6.1, with our DFT code for the band edges and the permittivity, and pydefect 0.10.1 for the correction", "known_error": "Where two crystals' limits differed by 0.75 eV or more, the one with the lower value had reached the higher measured carrier density in 26 of 26 p-type pairs, mostly against three oxides, and 36 of 47 n-type ones, and in wide gaps the limits can be too hopeful by 0.7 eV or more."}, "notes": ["The limits are from vacancies of Sr, Ca and Ge; interstitial Sr, Ca and Ge; the antisites Ge on Sr, Ge on Ca, Sr on Ge and Ca on Ge. Net charges are in brackets, with any spin. With its electrons paired, each is taken at its usual charges, or, if it has none, at growing charges of both signs, up to one that is too great for it, and beyond 4 only as far as its ions' full charges lead. Unpaired electrons are tried where one of those states has a level for them. A listed state needn't be the defect's stable one anywhere in the gap, and at a high charge may include carriers that the host traps beside it. The supercell has 48 atoms, and its images lie 12.0 Å apart. There, at one mean-value k-point, away from Γ, VASP relaxed 161 defect structures with PBEsol, and then, with r²SCAN, each defect's best at each charge that it held. A relaxation stops, often at its first step in the second functional, once it is predicted to gain under 4 meV more in the first or 8 meV in the second, and that gain is counted. One that runs out of steps may have up to 50 meV left. The size correction (after Kumagai and Oba) uses a static permittivity of 23 to 26 by axis.", "A limit is the Fermi level at which the first of these native defects costs nothing, and says nothing of whether a dopant dissolves or is shallow."], "structure": {"cell": {"a": 4.894, "b": 9.051, "c": 7.909}, "sites": [["Sr", "2a", 0, 0.071, 0], ["Ca", "2a", 0, 0.33, 0.3693], ["Ca", "2b", 0.5, 0.1798, 0.6684], ["Ca", "2b", 0.5, 0.4262, 0.0429], ["Ge", "2a", 0, 0.3563, 0.7557], ["Ge", "2b", 0.5, 0.1489, 0.2795]], "relaxed_in": "r²SCAN", "starting_structure": "a calculated one from the Alexandria database"}, "values": {"host_band_gap_eV": 0.82, "p_type_limit_above_valence_band_eV": -0.43, "n_type_limit_below_conduction_band_eV": -0.56, "growth_for_these_limits": "the best for each doping"}, "ground_state": {"method": "r²SCAN", "program": "our DFT code", "energy_above_hull_meV_per_atom": 6, "magnetic_order": "none"}, "notes_on_the_results": {"notes": ["Aligned by the mean electrostatic potential, HSE06's valence-band top lies 0.09 eV below r²SCAN's, and its conduction-band bottom 0.04 eV above r²SCAN's, whose gap is 0.69 eV with the supercell's settings. The chemical potentials are bounded by the crystal's competing phases, calculated in our DFT code with r²SCAN at 0 K. Any lower form of its own formula is ignored. These energies put the crystal 6 meV per atom above its competing phases of other formulas, which is within the functional's error, so it is taken as level with them, which narrows the chemical potentials' range or fixes them.", "p-type limit: −0.43 eV, counted from the valence-band top into the gap, and so inside the band. Only with the Fermi level there would the Ge vacancy (3+, spin 1/2) cost nothing. This is with chemical potentials, counted from the elements at 0 K, of −0.67 eV for Sr, −0.66 eV for Ca and −0.86 eV for Ge, in equilibrium with solid Ca₂Ge from the Materials Project, solid SrCaGe from the Materials Project and solid CaGe from the Materials Project.", "In that growth, with the Fermi level at the valence-band top, the formation energies, in the order in which the donors would pin it, are 1.30 eV for the Ge vacancy (3+, spin 1/2), 1.03 eV for the Ge vacancy (2+), 1.26 eV for Ge on Ca (2+), 1.27 eV for interstitial Ge (2+), 2.59 eV for interstitial Ge (4+), 2.25 eV for interstitial Ge (3+, spin 1/2), 3.25 eV for Ca on Ge (4+), 1.85 eV for interstitial Ca (2+), 3.75 eV for Sr on Ge (4+), 3.22 eV for Ca on Ge (3+, spin 1/2), 1.21 eV for Ge on Ca (+, spin 1/2), 2.45 eV for interstitial Sr (2+), 3.73 eV for Sr on Ge (3+, spin 1/2), 1.35 eV for interstitial Ge (+, spin 1/2), 1.69 eV for the Ge vacancy (+, spin 1/2), 3.52 eV for Ca on Ge (2+, spin 1), 3.94 eV for Sr on Ge (2+, spin 1), 4.14 eV for Ca on Ge (+, spin 3/2) and 4.54 eV for Sr on Ge (+, spin 3/2). Where a defect costs more at a greater charge, by these energies it never takes that charge with the Fermi level in the gap. Around the Ge vacancy (3+, spin 1/2), its 8 nearest Ca (at first 2.98 to 3.56 Å away) move by up to 0.3 Å outwards, and its nearest Sr (at first 3.23 Å away) moves about 0.1 Å outwards.", "n-type limit: −0.56 eV, counted from the conduction-band bottom into the gap, and so inside the band. Only with the Fermi level there would the Ca vacancy (2−) cost nothing. This is with chemical potentials, counted from the elements at 0 K, of −0.01 eV for Sr, 0.00 eV for Ca and −2.17 eV for Ge, in equilibrium with elemental Ca, solid Ca₂Ge from the Materials Project and solid SrCaGe from the Materials Project.", "In that growth, with the Fermi level at the conduction-band bottom, the formation energies, in the order in which the acceptors would pin it, are 1.13 eV for the Ca vacancy (2−), 1.31 eV for the Sr vacancy (2−), 4.34 eV for Ge on Ca (5−, spin 1/2), 5.41 eV for Ge on Ca (6−), 3.71 eV for Ge on Ca (4−), 3.91 eV for Ge on Sr (4−), 2.16 eV for the Ge vacancy (2−), 3.53 eV for Ge on Ca (3−, spin 1/2), 4.88 eV for Ca on Ge (4−), 3.75 eV for Ge on Sr (3−, spin 1/2), 3.07 eV for interstitial Ge (2−), 3.20 eV for Ca on Ge (2−, spin 1), 3.41 eV for Ge on Ca (2−), 3.43 eV for Ge on Sr (2−), 4.27 eV for Sr on Ge (2−), 3.00 eV for Ca on Ge (−, spin 1/2), 3.12 eV for interstitial Ge (−, spin 1/2), 3.41 eV for Ge on Ca (−, spin 1/2), 3.51 eV for Sr on Ge (−, spin 3/2) and 3.71 eV for Ge on Sr (−, spin 1/2). Where a defect costs more at a greater charge, by these energies it never takes that charge with the Fermi level in the gap. Around the Ca vacancy (2−), its 4 nearest Ge (at first 3.00 to 3.10 Å away) move about 0.15 Å outwards, and its 2 nearest Sr (at first 3.59 Å away) move about 0.3 Å inwards.", "The Ge vacancy (4+), Ge on Sr (2+), Ge on Sr (+), Ge on Ca (4+), Ge on Ca (3+), Sr on Ge (6+), Sr on Ge (5+), Ca on Ge (6+) and Ca on Ge (5+) are left out, since each doesn't hold that charge here, and takes electrons from the valence band or from distant atoms. The Ge vacancy (4−), the Ge vacancy (−), the Ge vacancy (3−), interstitial Ge (4−), interstitial Ge (3−), Ge on Sr (6−), Ge on Sr (5−), Sr on Ge (4−), Sr on Ge (3−), Ca on Ge (3−) and Ca on Ge (5−) are left out, since each doesn't hold that charge here, and gives electrons to the conduction band or to distant atoms. Whether a defect holds a charge was tested only in PBEsol or r²SCAN, so a state that is left out might be held with the Fermi level between r²SCAN's band edge and HSE06's. The p-type limit lies beyond r²SCAN's own band edge, so such a state could pin the Fermi level sooner. A hole or an electron in a wide orbital that is made of a band's own states is taken to move with that band's edge from r²SCAN to HSE06. The formation energies above include that change, which is 0.04 eV for the Ge vacancy (+, spin 1/2), 0.09 eV for the Ge vacancy (3+, spin 1/2), 0.17 eV for Ge on Ca (2+), 0.16 eV for the Ge vacancy (2−), 0.08 eV for Ge on Ca (6−), 0.04 eV for Ge on Ca (5−, spin 1/2), 0.16 eV for Sr on Ge (2−) and 0.24 eV for Ca on Ge (4−).", "The remaining notes are on the crystal's structure and ground state.", "At its size, the gap in r²SCAN is typically 20 to 40% too narrow, by our tests, and can be under half the real one."]}, "run_times": {"this_property": ["Our DFT code, r²SCAN single point (12 atoms, 45 k-points): 31 s on 4 vCPUs (Intel Xeon).", "Our DFT code, HSE06 single point with band energies (12 atoms, 54 k-points, bands at 2 k-points): 3.1 min on 16 vCPUs (AMD EPYC).", "Our DFT code, r²SCAN single point with band energies (12 atoms, 72 k-points, bands at 4 k-points): 28 s on 4 vCPUs (Intel Xeon).", "Our DFT code, r²SCAN DFPT Γ-point phonons, permittivity and Born charges with their ground state (12 atoms, 108 k-points, further k-points of its own for the field's response): 2.1 min on 16 vCPUs (AMD EPYC).", "pydefect, finite-size charge corrections, 210 runs: 1 to 3 s each on 4 vCPUs, summing to 7.4 min.", "Its runs, timed or not, include those on the perfect crystal, and any on an element, but not those behind its hull of competing phases."]}}